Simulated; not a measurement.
{"formula": "NiCoCr4S8", "space_group": "F-43m", "property": "magnetic ground state among collinear orders", "method": {"name": "r²SCAN", "program": "dft", "known_error": "On insulators without a U in our tests, it told rightly whether a magnet has a net moment or is an antiferromagnet in 124 of 135, missed measured ordered moments by 0.4 μB on average, and gave an order to 9 of 22 that really have none. Its competing phases and elements may have used one too. Put on one zero, their energies agreed within 0.13 meV per atom in nine of ten, but about one magnetic run in fifty ended in another state."}, "notes": ["The moments are spins alone, and a site's is that within a sphere whose radius is about 0.4 of its atom's shortest bond.", "A label such as S1 counts that element's sites, in the structure's order.", "r²SCAN's large moments can open a gap in a chalcogenide or pnictide of Fe, Co or Ni that is really a metal, as FeSe is, though a real gap may also be over twice as wide."], "caution": "Some of these results are doubtful; see the notes after them.", "values": {"magnetic_order": "ferrimagnetic", "kind_of_order_is_decided_in_this_method": true, "net_moment_μB_per_formula_unit": 7.0, "magnetisation_T": 0.34, "site_moments_μB": {"Ni": -1.33, "Co": -2.28, "Cr": 2.67, "S1": -0.11, "S2": [-0.1, -0.13]}, "list_of_orders": [{"order": "spins opposed in 2/3 of the Cr–Cr pairs at 3.46 Å, 2/3 of the Cr–Ni pairs at 4.09 Å and half of the Co–Cr pairs at 4.10 Å", "energy_meV_per_magnetic_atom": -26}, {"order": "spins opposed in half of the Cr–Cr pairs at 3.46 Å, 3/4 of the Cr–Ni pairs at 4.09 Å and 3/4 of the Co–Cr pairs at 4.10 Å", "energy_meV_per_magnetic_atom": -23}, {"order": "the ground state's order (spins opposed in none of the Cr–Cr pairs at 3.46 Å, all of the Cr–Ni pairs at 4.09 Å and all of the Co–Cr pairs at 4.10 Å)", "energy_meV_per_magnetic_atom": -20}, {"order": "Co and Cr opposed to Ni (spins opposed in none of the Cr–Cr pairs at 3.46 Å, all of the Cr–Ni pairs at 4.09 Å and none of the Co–Cr pairs at 4.10 Å)", "energy_meV_per_magnetic_atom": 0}, {"order": "Co opposed to Ni and Cr (spins opposed in none of the Cr–Cr pairs at 3.46 Å, none of the Cr–Ni pairs at 4.09 Å and all of the Co–Cr pairs at 4.10 Å)", "energy_meV_per_magnetic_atom": 13.4}]}, "structure": {"cell": {"a": 9.884}, "sites": [["Ni", "4a", 0, 0, 0], ["Co", "4c", 0.25, 0.25, 0.25], ["Cr", "16e", 0.6251, 0.6251, 0.6251], ["S", "16e", 0.3828, 0.3828, 0.3828], ["S", "16e", 0.8676, 0.8676, 0.8676]], "relaxed_in": "r²SCAN", "starting_structure": "a calculated one from the Materials Project"}, "ground_state": {"method": "r²SCAN", "program": "dft", "energy_above_hull_meV_per_atom": 2}, "notes_on_the_results": {"notes": ["By their coarse meshes of k-points, the list's energies can be several meV off.", "Spins are parallel out to 3.49 Å, and opposed in all of the Cr–Ni pairs at 4.10 Å and in all of the Co–Cr pairs at 4.10 Å.", "This is the lowest state found from 14 collinear starts. The list's distances and energies, per Ni or Co or Cr atom, are from rougher runs with fewer k-points, on the structure to which parallel spins first relaxed. With the two compared states relaxed and with the full k-points, this state lies 32 meV per Ni or Co or Cr atom below the state that parallel spins led to. The order that is lowest in the list ends 21 meV per Ni or Co or Cr atom above this one. Some spins of a parallel start turned over by themselves, so there is no relaxed parallel state to compare with. The list leaves out further states, from −11.9 up.", "The state that parallel spins led to gains 27 meV per Ni or Co or Cr atom by a distortion that changes the crystal's symmetry, to which an opposed order led, and the comparison allows for that.", "A distortion to a lower symmetry strains the crystal by up to 1.6% and shifts atoms by up to 0.08 Å, which is averaged out in the structure that is given. Before that averaging, half of Cr has 6 S at 2.38 to 2.42 Å and half has 6 S (2 at 2.38, 1 at 2.39 and 3 at 2.40 Å); Ni has 4 S (2 at 2.26 and 2 at 2.28 Å)."]}}